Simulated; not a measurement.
{"formula": "BiCdO2Br", "space_group": "P2_1/m", "property": "spin–orbit splittings at the band edges", "method": {"name": "r²SCAN with spin–orbit coupling", "program": "dft", "known_error": "In our tests on 11 semiconductors with no atom heavier than tellurium, r²SCAN's split-off energies were typically 5% under the measured ones (in Carrier and Wei, arXiv:cond-mat/0403409), while its gaps are usually too narrow, and its spin splittings have had only one test against measurement (Sakano et al., arXiv:1205.3005)."}, "notes": ["The bands, and so the gap, were made self-consistent with spin–orbit coupling, with no atom moved.", "The crystal has an inversion, which with time reversal keeps every level twofold, so no band's spins are split.", "Coordinates of k are in the reciprocal axes of the conventional cell.", "The remaining notes are on the crystal's structure and ground state.", "Without spin–orbit coupling, a wide gap in r²SCAN+rVV10 of an oxide of Bi is typically within about 10% of the measured edge of absorption.", "With spin–orbit coupling a gap in r²SCAN+rVV10 is usually too narrow, so it needn't be nearer the real one than the gap without."], "values": {"r²SCAN_gap_without_the_coupling_eV": 3.08, "r²SCAN_gap_with_the_coupling_eV": 2.95, "valence_top_at": "near k = (0.38, 0, 0.38)", "conduction_bottom_at": "zone-boundary point k = (0, 0, 0.5)", "valence_spin_splitting_meV": 0, "valence_spin_splitting_coefficient_α_eV_Å": 0, "conduction_spin_splitting_meV": 0, "conduction_spin_splitting_coefficient_α_eV_Å": 0}, "measured": ["Measured on CdBiBrO2 (alloy, I4/mmm): band gap 2.76 eV (nanostructure, diffuse reflectance)."], "structure": {"cell": {"a": 6.345, "b": 4.146, "c": 7.653, "beta": 101.57}, "sites": [["Bi", "2e", 0.1817, 0.25, 0.4047], ["Cd", "2e", 0.153, 0.25, 0.9067], ["O", "2e", 0.9609, 0.25, 0.5948], ["O", "2e", 0.9876, 0.25, 0.1448], ["Br", "2e", 0.5383, 0.25, 0.8089]], "relaxed_in": "r²SCAN+rVV10", "starting_structure": "a calculated one from the Open Quantum Materials Database"}, "ground_state": {"method": "r²SCAN+rVV10", "program": "dft", "energy_above_hull_meV_per_atom": 0, "magnetic_order": "none"}, "notes_on_the_results": {"notes": ["Without the coupling, neither edge is a threefold level that lies clear of the other bands, so no split-off energy is given.", "The remaining notes are on the crystal's structure and ground state.", "An estimate puts this formula's other structure higher. It rests on a stored DFT result in the DFT code's r²SCAN, shifted by a fit to the scale of the DFT code's r²SCAN+rVV10. Only the shift depends on a structure that a learned potential relaxed."]}, "run_times": {"this_property": ["r²SCAN single point, 2 runs (10 atoms): 10 s (48 k-points) and 20 s (180 k-points) on 4 vCPUs.", "r²SCAN single point with band energies (10 atoms, 48 k-points, bands at 122 k-points): 9 s on 16 vCPUs (AMD EPYC).", "r²SCAN single point with band energies, 2 runs (10 atoms, 48 k-points): 14 s (bands at 20 k-points) and 19 s (bands at 32 k-points) on 4 vCPUs (AMD EPYC).", "r²SCAN+SOC single point with band energies (10 atoms, 48 k-points, with a search for the band edges over many further k-points): 12 s on 16 vCPUs (AMD EPYC).", "Together these used 9.8 vCPU-minutes."]}}